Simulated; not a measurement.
{"film": "amorphous Ga–Zn oxide (Ga:Zn = 1:1)", "defect": "one H in an oxygen vacancy", "method": "Plane-wave PAW DFT in VASP 6.6.1, with the potentials In_d, Ga_d_GW, Zn, O and H, at 450 eV, in a periodic amorphous cell of about 72 metal atoms, made self-consistent at the one k-point (¼, ¼, ¼). Each run begins with a rough one in PBEsol, which in a charged cell gives a BRMIX warning, as it starts from neutral atoms. Every run is a single point at a structure that r²SCAN relaxed in our DFT code, in a cell that a learned potential had quenched. A defect's structure is a minimum from a search about one site. It needn't be the lowest there, nor its charge the stable one. The cell has one defect for about 100 O, and a uniform background cancels any charge. Its O are matched to the perfect film's by the least movement, which also names any vacant site, and a distance from the defect is from the nearest of that site and its H. r²SCAN and LAK are meta-GGAs, and HSE06 is a screened hybrid. A hyperfine coupling, as ESR or ENDOR sees it, is between the cell's one unpaired electron and a nucleus, with the atoms at rest, scalar relativity and no spin–orbit coupling. It has an isotropic (Fermi contact) part and a dipolar one, and its principal values include both. The core's polarisation is included for O, and left out for the metals. The nuclear g-factors are 5.586 for ¹H, −0.758 for ¹⁷O, 1.231 for ¹¹⁵In, 1.344 for ⁶⁹Ga and 0.350 for ⁶⁷Zn, from PySCF's table. An atom's spin is that within its own sphere, so the atoms' spins add up to less than one, and H's small sphere holds only about 37% of a neutral H atom's. The spread is the share of the atoms over which the spin lies, by the participation ratio of their spins' sizes. The pattern's standard deviation is that in field of all the ESR lines together, resolved splittings included, from the couplings of all the cell's In, Ga and H, taken as those isotopes, over all directions, at a g of 2 and in a much greater field. It isn't one line's width, and where one nucleus gives most of it, ESR may see separate lines. In, Ga and Zn count as bonded to O within 2.65, 2.35 and 2.5 Å, and to H within 2.45, 2.2 and 2.25, and H to O within 1.3.", "film's_making": "The film is modelled by 8 cubic, periodic and stoichiometric cells of 162 atoms, with no surface and no hydrogen of their own. A learned potential cooled each from a melt, at 10 K/ps from 1,900 to 700 K, at no pressure. r²SCAN relaxed the cells to zero pressure, though a cube keeps a shear stress of about 1 GPa, and aged them: it put a vacancy (neutral, and +2) or a proton at each O, or a hydride beside each metal atom, relaxed, undid that and relaxed again, and kept any form that was over 0.04 eV lower with no O–O or metal–metal bond. A wider search can still find lower ones. A sputtered or ALD film isn't made so, and its structure may differ.", "known_errors": "Such a form is almost never the stable one, and many sites have none. Of about 2,100, 99% lay over the mean of the two neighbouring charges in HSE06, and a neutral H atom by 1.7 to 3.2 eV. In eight small radicals in r²SCAN, each element's largest principal values were on average within 3% of those of PySCF with all electrons. In another, whose spin lies in a p orbital of O, r²SCAN's isotropic part there was 50% too large, and HSE06's 4%. At a Zn with spin in its d shell, the core's term that is left out can exceed the isotropic coupling. In six defects' cells in r²SCAN, four k-points moved the largest isotropic coupling by at most 3%, though in three the gap closed, so a larger cell, which wasn't tried, might not hold the electron so. LAK's and HSE06's values are at r²SCAN's structure, and would differ at their own. No second code has repeated a film.", "lab_check": "Against the largest principal values at ten nuclei, of interstitial Zn in ZnSe, H in CaF₂, muonium in MgO and the radicals ZnH, GaO and InO, HSE06's median miss was 5%, with eight within 30%, which passes our bars of 15% and three quarters. r²SCAN's was 5%, and LAK's 6%. But the only Ga and In among them, in GaO and InO, were 46 and 68% too small in HSE06, 30 and 44% in r²SCAN, and 10 and 12% in LAK. We found no measured coupling of a vacancy, or in a film.", "series": "Hyperfine couplings: single H atoms in oxygen vacancies in amorphous Ga–Zn oxide (Ga:Zn = 1:1)", "cell": {"name": "cell 5, site 148", "atoms_with_no_defect": "Ga36 Zn36 O90", "side_Å": 12.7, "film's_density_g/cm³": 5.17}, "charge": "0", "hydrogen_is": "H on metal", "metals_about_the_vacant_site_in_the_perfect_film": "Ga2Zn", "atoms_within_4_Å_of_the_defect_or_described_below,_by_their_numbers_in_this_cell,_xyz_in_Å": "the vacant site: 0.52 -0.41 0.18; H 161: 0.00 0.00 0.00; Ga 4: -0.68 0.40 1.33; Ga 31: 1.72 -1.56 0.97; O 160: -1.46 -0.61 -1.99; O 139: -2.29 1.32 0.69; Ga 1: -2.54 0.65 -1.16; O 134: 1.49 -3.13 -0.01; O 151: 0.35 1.37 2.54; O 108: -0.16 2.92 -0.30; O 153: -1.56 -0.83 2.38; O 78: 2.86 1.40 -0.39; O 83: 3.51 -1.33 0.49; Zn 48: -0.06 0.10 -3.33; O 99: 2.39 -1.33 2.90; Zn 53: 1.69 3.00 0.07; O 133: 0.75 1.85 -2.89; O 92: -1.67 -3.25 0.46; Ga 11: -0.15 -3.96 -0.29; Ga 12: -1.57 -2.64 2.18; Ga 17: -0.53 3.01 -2.08; Zn 37: 1.68 0.37 3.64; Zn 67: 2.56 1.67 -2.26; O 150: -2.18 1.97 -2.41; Ga 16: 4.17 -0.73 -1.15; Zn 36: -1.82 3.41 0.59; Zn 56: 3.19 -3.88 -0.78; Ga 7: 4.43 -1.04 2.18", "electrons": "one more than O²⁻, OH⁻, H⁻ and H₂ need", "spin's_spread": {"r²SCAN": 0.024, "LAK": 0.024, "HSE06": 0.022}, "atom_with_the_most_spin_in_its_sphere": {"r²SCAN": "Ga 31", "LAK": "Ga 31", "HSE06": "Ga 31"}, "nuclei,_which_are_any_H_and_the_atoms_with_the_most_spin_or_contact_density": [{"nucleus": "¹H of atom 161", "neighbours_(and_how_many_O_each_metal_has)": "Ga at 1.55 Å (3 O); nearest O at 2.54 and 2.73 Å", "spin_in_s,_p_and_d": {"r²SCAN": "0.034 0.002 0.000", "LAK": "0.034 0.002 0.000", "HSE06": "0.031 0.002 0.000"}, "isotropic_coupling_MHz": {"r²SCAN": 136, "LAK": 137, "HSE06": 122}, "principal_values_MHz": {"r²SCAN": [130, 132, 147], "LAK": [131, 133, 148], "HSE06": [115, 117, 133]}}, {"nucleus": "⁶⁹Ga of atom 31", "neighbours": "O at 1.86, 1.87 and 2.06 Å; nearest metal Ga at 3.01 Å", "from_the_defect_Å": 1.84, "in_the_perfect_film": "O at 1.84, 1.84, 1.85 and 1.88 Å; nearest metal Ga at 3.10 Å", "moved_from_there_Å": 0.06, "spin_in_s,_p_and_d": {"r²SCAN": "0.213 0.112 -0.001", "LAK": "0.223 0.112 -0.004", "HSE06": "0.221 0.110 0.003"}, "isotropic_coupling_MHz": {"r²SCAN": 4256, "LAK": 4533, "HSE06": 4383}, "principal_values_MHz": {"r²SCAN": [4189, 4192, 4387], "LAK": [4459, 4465, 4676], "HSE06": [4313, 4318, 4518]}}, {"nucleus": "¹⁷O of atom 99", "neighbours_(and_how_many_O_each_metal_has)": "Ga at 1.93 Å (4 O), Zn at 1.99 Å (4 O), Ga at 2.06 Å (3 O), Ga at 2.19 Å (5 O)", "from_the_defect_Å": 3.43, "in_the_perfect_film": "Ga at 1.88 Å (4 O), Ga at 1.88 Å (4 O), Zn at 1.94 Å (4 O)", "moved_from_there_Å": 0.57, "spin_in_s,_p_and_d": {"r²SCAN": "0.012 0.072 0.000", "LAK": "0.011 0.076 0.000", "HSE06": "0.013 0.071 0.000"}, "isotropic_coupling_MHz": {"r²SCAN": -112, "LAK": -110, "HSE06": -113}, "principal_values_MHz": {"r²SCAN": [-97, -98, -141], "LAK": [-96, -96, -138], "HSE06": [-98, -99, -143]}}, {"nucleus": "¹⁷O of atom 134", "neighbours_(and_how_many_O_each_metal_has)": "Ga at 1.86 Å (4 O), Ga at 1.86 Å (3 O), Zn at 2.01 Å (4 O)", "from_the_defect_Å": 2.89, "in_the_perfect_film": "Ga at 1.84 Å (4 O), Ga at 1.86 Å (4 O), Zn at 2.02 Å (4 O)", "moved_from_there_Å": 0.07, "spin_in_s,_p_and_d": {"r²SCAN": "0.009 0.064 0.000", "LAK": "0.009 0.069 0.000", "HSE06": "0.010 0.063 0.000"}, "isotropic_coupling_MHz": {"r²SCAN": -86, "LAK": -87, "HSE06": -86}, "principal_values_MHz": {"r²SCAN": [-72, -73, -113], "LAK": [-74, -74, -113], "HSE06": [-72, -73, -113]}}, {"nucleus": "⁶⁹Ga of atom 4", "neighbours": "O at 1.84, 1.86 and 1.96 Å; H at 1.55 Å; nearest metal Ga at 3.12 Å", "from_the_defect_Å": 1.55, "in_the_perfect_film": "O at 1.83, 1.83, 1.84 and 1.92 Å; nearest metal Ga at 3.10 Å", "moved_from_there_Å": 0.06, "spin_in_s,_p_and_d": {"r²SCAN": "0.008 0.015 0.011", "LAK": "0.008 0.013 0.011", "HSE06": "0.008 0.016 0.010"}, "isotropic_coupling_MHz": {"r²SCAN": 167, "LAK": 159, "HSE06": 160}, "principal_values_MHz": {"r²SCAN": [152, 153, 198], "LAK": [141, 145, 191], "HSE06": [145, 146, 190]}}, {"nucleus": "⁶⁷Zn of atom 56", "neighbours": "O at 1.90, 1.99, 2.01 and 2.07 Å; nearest metal Zn at 2.81 Å", "from_the_defect_Å": 4.48, "in_the_perfect_film": "O at 1.91, 2.01, 2.02 and 2.06 Å; nearest metal Zn at 2.77 Å", "moved_from_there_Å": 0.09, "spin_in_s,_p_and_d": {"r²SCAN": "0.003 0.002 0.001", "LAK": "0.003 0.002 0.001", "HSE06": "0.003 0.002 0.001"}, "isotropic_coupling_MHz": {"r²SCAN": 15.0, "LAK": 13.1, "HSE06": 12.6}, "principal_values_MHz": {"r²SCAN": [14.2, 14.7, 16.2], "LAK": [12.3, 12.7, 14.3], "HSE06": [11.9, 12.2, 13.7]}}, {"nucleus": "⁶⁹Ga of atom 7", "neighbours": "O at 1.87, 1.89, 1.92, 1.95 and 2.19 Å; nearest metal Zn at 2.85 Å", "from_the_defect_Å": 4.44, "in_the_perfect_film": "O at 1.84, 1.85, 1.88 and 1.89 Å; nearest metal Zn at 2.83 Å", "moved_from_there_Å": 0.32, "spin_in_s,_p_and_d": {"r²SCAN": "0.003 0.001 0.000", "LAK": "0.002 0.000 0.000", "HSE06": "0.002 0.001 0.000"}, "isotropic_coupling_MHz": {"r²SCAN": 52.1, "LAK": 41.7, "HSE06": 41.8}, "principal_values_MHz": {"r²SCAN": [50.9, 51.4, 54.1], "LAK": [40.6, 40.9, 43.5], "HSE06": [40.6, 41.0, 43.7]}}], "ESR_pattern's_standard_deviation_mT": {"whole": {"r²SCAN": 170.2, "LAK": 181.2, "HSE06": 175.3}, "without_the_nucleus_that_adds_most": {"r²SCAN": 7.6, "LAK": 7.1, "HSE06": 7.1}}, "run_times": ["r²SCAN single point with spin, and hyperfine couplings, in VASP (162 atoms): 1,481 s on 16 vCPUs (AMD EPYC).", "LAK single point with spin, and hyperfine couplings, in VASP (162 atoms): 1,966 s on 16 vCPUs (AMD EPYC).", "HSE06 single point with spin, and hyperfine couplings, in VASP (162 atoms): 3,567 s on 32 vCPUs (Intel Xeon)."]}